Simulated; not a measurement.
{"formula": "Sc5CoRh4", "space_group": "P4/mmm", "property": "magnetic ground state among collinear orders", "method": {"name": "r²SCAN", "program": "dft", "known_error": "On metals of V to Ni other than oxides and halides in our tests, it told rightly whether a magnet has a net moment or is an antiferromagnet in 82 of 96, made strong magnets' net moments 14% too large on average, and gave moments to 13 of 22 that have no magnetic order. Its competing phases and elements may have used any of our builds. Put on one zero, their energies agreed within 0.13 meV per atom in nine of ten, but about one magnetic run in fifty ended in another state."}, "notes": ["The moments are spins alone, and a site's is that within a sphere whose radius is about 0.4 of its atom's shortest bond.", "A label such as Sc3 counts that element's sites, in the structure's order.", "Plain r²SCAN's moments in the antiferromagnetic metals that we tested were about right where the measured ones are large, but 1 to 2 μB too high where those are about 2 μB or less. Plain r²SCAN also gives moments, small or large, to many metals that have no magnetic order."], "caution": "Some of these results are doubtful; see the notes after them.", "values": {"magnetic_order": "antiferromagnetic", "kind_of_order_is_decided_in_this_method": false, "net_moment_μB_per_formula_unit": 0.0, "site_moments_μB": {"Sc3": [0.17, -0.17], "Co": [1.25, -1.25]}, "list_of_orders": [{"order": "parallel spins", "energy_meV_per_magnetic_atom": 0}, {"order": "the ground state's order (spins opposed in none of the Co–Co pairs at 3.19 Å, none at 4.51 Å and all at 16.03 Å)", "energy_meV_per_magnetic_atom": 6.2}, {"order": "spins opposed in half of the Co–Co pairs at 3.19 Å, all at 4.51 Å and none at 16.03 Å", "energy_meV_per_magnetic_atom": 45}, {"order": "spins opposed in 1/4 of the Co–Co pairs at 3.19 Å, half at 4.51 Å and none at 16.03 Å", "energy_meV_per_magnetic_atom": 58}, {"order": "spins opposed in all of the Co–Co pairs at 3.19 Å, none at 4.51 Å and none at 16.03 Å", "energy_meV_per_magnetic_atom": 141}]}, "structure": {"cell": {"a": 3.202, "c": 15.932}, "sites": [["Sc", "1a", 0, 0, 0], ["Sc", "2g", 0, 0, 0.2022], ["Sc", "2g", 0, 0, 0.404], ["Co", "1d", 0.5, 0.5, 0.5], ["Rh", "2h", 0.5, 0.5, 0.1007], ["Rh", "2h", 0.5, 0.5, 0.3017]], "relaxed_in": "r²SCAN", "starting_structure": "a calculated one from the Alexandria database"}, "ground_state": {"method": "r²SCAN", "program": "dft", "energy_above_hull_meV_per_atom": 0}, "notes_on_the_results": {"notes": ["By their coarse meshes of k-points, the list's energies can be several meV off.", "The magnetic order is undecided, since the lowest states are too close to rank with confidence. One of them has a net moment of 0.5 μB per formula unit, and the values are for another. Spins are parallel out to 14.32 Å, and opposed in all of the Co–Co pairs at 15.93 Å and in none at 16.01 Å. The spins form alternating (001) layers, 15.9 Å apart.", "This is the lowest state found from nine collinear starts. The list's distances and energies, per Co, are from rougher runs with fewer k-points, on the structure relaxed from parallel spins. With the two compared states relaxed and with the full k-points, this state lies 3.0 meV per Co below parallel spins. The list leaves out further states, from +68 up."]}}